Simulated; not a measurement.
{"material": "P4/mmm TiAl(110) on Pm-3m TbHg(110)", "family": "joints between two conductors", "design": {"substrate": "TbHg", "film": "TiAl", "fit": 1}, "method": "One abrupt interface between two stoichiometric slabs in vacuum, at 0 K, with the film strained to the substrate. Indices are on the axes of each space group's standard setting. Each crystal was relaxed beforehand in r²SCAN+rVV10 in VASP. The learned potential PET-MAD ranked its faces and endings, and with D3 chose the arrangement, and but for magnetic metals and some other magnets set the film's thinning and inner displacements and each slab's far face, which DFT holds as they are. r²SCAN+rVV10 in our DFT code (PAW, 480 eV, dipole correction) relaxed up to 6 Å on each side of the interface, and the same atoms of each slab alone, for up to three pairs of endings. The values are those of the pair with the highest work of separation less the cost of its two cuts, which is the potential's less what the bare slabs gain in DFT.", "check_against_measurements": {"summary": "The works were compared with published values for 30 pairs. The 6 pairs of solid elements, whose values rest on estimated surface energies, were 0.27 J/m² off (root mean square), but the 24 of a metal on a carbide, nitride or boride, mostly measured as liquid drops and then raised by 28% (the median by which the solid metals' calculated surface energies exceed their liquids' measured surface tensions), were 1.3 J/m² too high on average, and their differences hardly beat predicting none (1.15 against 1.26 J/m²). The work functions of 41 faces, nearly all of elements, were 0.31 eV off, and 0.11 eV too low on average. Works between other compounds, and the distance, are unchecked. About a fifth of the library was added after this comparison: most of its magnets, ordered alloys and semimetals, every crystal of over 24 atoms, and those with Pr, Nd or a noble gas.", "properties": {"work of separation": {"bar": "missed, with an error in a change of 1.18 J/m², against a bar of 0.45 and 1.44 for predicting no change", "least_change_taken_as_resolved": "1.45 J/m²"}, "contact potential": {"bar": "missed, with an error in a change of 0.41 eV, against a bar of 0.30 and 0.82 for predicting no change", "least_change_taken_as_resolved": "0.45 eV"}}}, "known_limit": "Where our DFT code holds a lanthanide's 4f shell in the core, it uses pslibrary's PAW files with an added f projector. That projector was set by agreement with VASP, so a repeat in VASP isn't wholly independent.", "warnings": ["The 4f electrons of Tb are held in the core, as for a trivalent atom, by pslibrary's PAW files with an added f projector that was set by agreement with VASP.", "Nothing tests how far the two crystals would react in time, or whether this interface could be grown. Other faces, endings or oxygen contents can give very different values."], "substrate": {"formula": "TbHg", "space_group": "Pm-3m", "lattice_lengths_A": [3.695, 3.695, 3.695], "face": "(110)", "cells_in_the_ending": 1, "outer_planes_before_relaxing": "TbHg, TbHg at 2.6 Å", "on_the_relaxed_bare_face": "each element's outermost atom lies at a depth of 0.0 Å for Tb and 0.0 Å for Hg", "bare_work_function_eV": 3.74}, "film": {"formula": "TiAl", "space_group": "P4/mmm", "lattice_lengths_A": [2.806, 2.806, 4.061], "face": "(110)", "cells_in_the_ending": 1, "outer_planes_before_relaxing": "TiAl, TiAl at 2.0 Å", "on_the_relaxed_bare_face": "each element's outermost atom lies at a depth of 0.0 Å for Al and 0.0 Å for Ti", "note": "The lattice lengths are the unstrained crystal's, and the bare levels the strained film's.", "bare_work_function_eV": 4.2}, "fit": "6 cells of TiAl(110) on 5 of TbHg(110), with [2-21] along [1-1-2], in 96.5 Å² and 122 atoms; the film is strained by +2.4% and −2.5% in the plane and +0.2% along its normal", "values": {"work_of_separation_J_per_m2": 2.19, "shortest_distance_across_A": 2.71, "contact_potential_eV": 0.47}, "standard_errors": {}, "definitions": {"work_of_separation_J_per_m2": "The energy to part the interface into two relaxed slabs, with the film still strained.", "shortest_distance_across_A": "The shortest distance between an atom of the substrate and one of the film.", "contact_potential_eV": "The film's work function less the substrate's, on the bare faces that join."}, "search": ["the learned potential PET-MAD, with D3's dispersion, relaxed 32 placings, and has a work of separation of 2.47 J/m² for this one", "TbHg ends, before relaxing and in one cell of its face, in TbHg, TbHg at 2.6 Å", "TiAl ends, before relaxing and in one cell of its face, in TiAl, TiAl at 2.0 Å", "TiAl's (110) is (100) on the fcc-like axes that are often used for it", "the potential has no spin, and was given Y in place of Tb"], "other_endings": [], "bonding": "shortest distance across 2.71 Å (Al–Hg, the film's atom first); contacts within 1.17 times their covalent radii and 0.7 Å of both atoms' shortest: Al–Hg 2.1 per nm² at 2.71–2.78 Å, Ti–Hg 6.2 per nm² at 2.78–3.08 Å, Al–Tb 7.3 per nm² at 2.90–3.38 Å, Ti–Tb 6.2 per nm² at 3.02–3.62 Å", "structure": {"cell_A": [[-7.389, 5.225, 0.0], [-3.695, -10.45, 0.0], [0.0, 0.0, 36.0]], "symbols": "Tb Hg Tb Hg Tb Hg Tb Hg Tb Hg Tb Hg Tb Hg Tb Hg Tb Hg Tb Hg Tb Hg Tb Hg Tb Hg Tb Hg Tb Hg Tb Hg Tb Hg Tb Hg Tb Hg Tb Hg Tb Hg Tb Hg Tb Hg Tb Hg Tb Hg Ti Al Ti Al Ti Al Ti Al Ti Al Ti Al Ti Al Ti Al Ti Al Ti Al Ti Al Ti Al Ti Al Ti Al Ti Al Ti Al Ti Al Ti Al Ti Al Ti Al Ti Al Ti Al Ti Al Ti Al Ti Al Ti Al Ti Al Ti Al Ti Al Ti Al Ti Al Ti Al Ti Al Ti Al Ti Al Ti Al", "substrate_atoms": 50, "positions_from_the_learned_potential_A": [[-7.39, -5.24, 6.58], [-5.55, -2.62, 6.56], [-7.39, -2.62, 9.19], [-5.54, -5.23, 9.16], [-7.39, -5.22, 11.79], [-5.54, -2.61, 11.79], [-7.34, -2.56, 14.39], [-5.5, -5.24, 14.3], [-7.11, -5.15, 16.92], [-5.65, -2.47, 17.21], [-7.39, -0.01, 6.58], [-5.55, 2.6, 6.56], [-7.39, 2.6, 9.19], [-5.54, -0.0, 9.16], [-7.39, -0.0, 11.79], [-5.54, 2.61, 11.79], [-7.43, 2.64, 14.47], [-5.57, 0.04, 14.31], [-7.45, 0.32, 17.02], [-5.47, 2.91, 17.07], [-3.7, -5.24, 6.58], [-1.85, -2.62, 6.56], [-3.69, -2.62, 9.19], [-1.85, -5.23, 9.16], [-3.69, -5.22, 11.79], [-1.85, -2.61, 11.79], [-3.75, -2.64, 14.46], [-1.84, -5.21, 14.39], [-3.65, -5.48, 17.03], [-2.25, -2.65, 17.2], [-3.7, -0.01, 6.58], [-5.55, -7.85, 6.56], [-3.69, 2.6, 9.19], [-1.85, -0.0, 9.16], [-3.69, -0.0, 11.79], [-5.54, -7.84, 11.79], [-7.4, -7.82, 14.43], [-1.88, -0.01, 14.36], [-3.93, 0.02, 16.94], [-5.64, -7.99, 17.09], [-7.39, 5.21, 6.58], [-9.24, -2.62, 6.56], [-3.69, -7.85, 9.19], [-9.24, -5.23, 9.16], [0.0, 0.0, 11.79], [-9.24, -2.61, 11.79], [-3.68, -7.85, 14.44], [-9.21, -5.19, 14.39], [-0.08, -0.0, 16.99], [-9.08, -2.72, 16.98], [-3.65, -5.91, 29.44], [-4.58, -8.52, 29.44], [-4.57, -4.17, 27.47], [-5.5, -6.78, 27.5], [-3.65, -5.91, 25.5], [-6.42, -5.04, 25.5], [-4.56, -4.16, 23.53], [-5.5, -6.76, 23.53], [-3.67, -5.88, 21.51], [-6.45, -5.03, 21.54], [-4.67, -4.05, 19.53], [-5.58, -6.65, 19.52], [-5.5, -2.42, 29.44], [-6.42, -5.04, 29.44], [-6.42, -0.68, 27.47], [-7.34, -3.29, 27.5], [-5.49, -2.42, 25.5], [-8.27, -1.55, 25.5], [-6.43, -0.69, 23.54], [-7.34, -3.29, 23.54], [-5.5, -2.43, 21.56], [-8.3, -1.56, 21.51], [-6.3, -0.79, 19.58], [-7.42, -3.35, 19.56], [-9.19, -4.17, 29.44], [-6.42, 3.67, 29.44], [-2.72, -7.65, 27.47], [-3.65, -10.26, 27.5], [-9.19, -4.17, 25.5], [-4.57, -8.52, 25.5], [-2.73, -7.63, 23.55], [-3.65, -10.26, 23.55], [-9.19, -4.16, 21.63], [-4.59, -8.48, 21.58], [-2.82, -7.68, 19.52], [-3.66, -10.25, 19.85], [-1.8, -0.68, 29.44], [-2.73, -3.29, 29.44], [-2.72, 1.06, 27.47], [-3.65, -1.55, 27.5], [-1.8, -0.68, 25.5], [-4.57, 0.19, 25.5], [-2.73, 1.08, 23.56], [-3.65, -1.55, 23.54], [-1.79, -0.68, 21.65], [-4.55, 0.18, 21.57], [-2.62, 1.06, 19.58], [-3.56, -1.5, 19.64], [-7.34, -7.65, 29.44], [-4.58, 0.19, 29.44], [-8.27, -5.91, 27.47], [-5.5, 1.93, 27.5], [-7.34, -7.65, 25.5], [-6.42, 3.67, 25.5], [-8.26, -5.92, 23.55], [-5.49, 1.92, 23.54], [-7.34, -7.65, 21.55], [-6.41, 3.64, 21.59], [-8.42, -5.92, 19.57], [-5.42, 1.79, 19.54], [-7.34, 1.06, 29.44], [-8.27, -1.55, 29.44], [-0.88, -2.43, 27.47], [-1.8, -5.04, 27.5], [-7.34, 1.06, 25.5], [-2.72, -3.3, 25.5], [-0.87, -2.44, 23.55], [-1.8, -5.04, 23.51], [-7.33, 1.04, 21.53], [-2.7, -3.29, 21.51], [-8.15, 2.85, 19.53], [-1.81, -5.03, 19.56]], "relaxed_positions_A": [[-7.39, -5.24, 6.58], [-5.55, -2.62, 6.56], [-7.39, -2.62, 9.19], [-5.54, -5.23, 9.16], [-7.39, -5.22, 11.79], [-5.54, -2.61, 11.79], [-7.34, -2.57, 14.37], [-5.52, -5.23, 14.25], [-7.1, -5.16, 16.91], [-5.57, -2.52, 17.21], [-7.39, -0.01, 6.58], [-5.55, 2.6, 6.56], [-7.39, 2.6, 9.19], [-5.54, -0.0, 9.16], [-7.39, 0.0, 11.79], [-5.54, 2.61, 11.79], [-7.45, 2.64, 14.46], [-5.57, 0.05, 14.26], [-7.46, 0.22, 17.0], [-5.48, 2.87, 17.05], [-3.7, -5.24, 6.58], [-1.85, -2.62, 6.56], [-3.69, -2.62, 9.19], [-1.85, -5.23, 9.16], [-3.69, -5.22, 11.79], [-1.85, -2.61, 11.79], [-3.76, -2.63, 14.42], [-1.86, -5.2, 14.38], [-3.65, -5.45, 16.99], [-2.13, -2.63, 17.08], [-3.7, -0.01, 6.58], [-5.55, -7.85, 6.56], [-3.69, 2.6, 9.19], [-1.85, -0.0, 9.16], [-3.69, 0.0, 11.79], [-5.54, -7.84, 11.79], [-7.38, -7.82, 14.43], [-1.89, -0.01, 14.33], [-3.94, 0.02, 16.92], [-5.59, -7.98, 17.06], [-7.39, 5.21, 6.58], [-9.24, -2.62, 6.56], [-3.69, -7.85, 9.19], [-9.24, -5.23, 9.16], [0.0, 0.0, 11.79], [-9.24, -2.61, 11.79], [-3.66, -7.84, 14.41], [-9.21, -5.18, 14.38], [-0.08, -0.01, 16.95], [-9.11, -2.75, 16.93], [-3.65, -5.91, 29.45], [-4.57, -8.52, 29.44], [-4.57, -4.17, 27.47], [-5.5, -6.78, 27.51], [-3.64, -5.91, 25.5], [-6.42, -5.04, 25.5], [-4.56, -4.17, 23.54], [-5.5, -6.76, 23.52], [-3.67, -5.88, 21.5], [-6.45, -5.04, 21.51], [-4.68, -4.04, 19.53], [-5.56, -6.66, 19.51], [-5.5, -2.42, 29.45], [-6.42, -5.04, 29.44], [-6.42, -0.68, 27.47], [-7.34, -3.29, 27.51], [-5.49, -2.42, 25.5], [-8.27, -1.55, 25.5], [-6.44, -0.69, 23.54], [-7.35, -3.3, 23.53], [-5.49, -2.43, 21.56], [-8.29, -1.57, 21.48], [-6.26, -0.82, 19.57], [-7.42, -3.36, 19.55], [-9.19, -4.17, 29.45], [-6.42, 3.67, 29.44], [-2.72, -7.65, 27.47], [-3.65, -10.26, 27.51], [-9.19, -4.17, 25.5], [-4.57, -8.52, 25.5], [-2.73, -7.63, 23.55], [-3.64, -10.26, 23.55], [-9.19, -4.17, 21.62], [-4.59, -8.48, 21.55], [-2.78, -7.69, 19.48], [-3.66, -10.26, 19.84], [-1.8, -0.68, 29.45], [-2.73, -3.29, 29.44], [-2.72, 1.06, 27.47], [-3.65, -1.55, 27.51], [-1.8, -0.68, 25.5], [-4.57, 0.19, 25.5], [-2.73, 1.07, 23.56], [-3.64, -1.55, 23.53], [-1.79, -0.68, 21.65], [-4.54, 0.18, 21.54], [-2.62, 1.07, 19.56], [-3.53, -1.51, 19.61], [-7.34, -7.65, 29.45], [-4.57, 0.19, 29.44], [-8.27, -5.91, 27.47], [-5.5, 1.93, 27.51], [-7.34, -7.65, 25.5], [-6.42, 3.67, 25.5], [-8.26, -5.92, 23.56], [-5.49, 1.91, 23.52], [-7.34, -7.65, 21.55], [-6.41, 3.63, 21.57], [-8.43, -5.93, 19.55], [-5.44, 1.8, 19.54], [-7.34, 1.06, 29.45], [-8.27, -1.55, 29.44], [-0.88, -2.43, 27.47], [-1.8, -5.04, 27.51], [-7.34, 1.06, 25.5], [-2.72, -3.3, 25.5], [-0.87, -2.44, 23.56], [-1.8, -5.04, 23.5], [-7.32, 1.03, 21.52], [-2.69, -3.29, 21.49], [-8.17, 2.84, 19.51], [-1.8, -5.04, 19.57]], "largest_force_eV_per_A": 0.029}, "run_times": ["structure search with the learned potential PET-MAD and D3 (122 atoms): 151 s on 16 vCPUs (AMD EPYC).", "r²SCAN+rVV10 relaxation of a slab in our DFT code, 3 runs (50 to 122 atoms): 45 to 671 s each on 16 vCPUs (AMD EPYC, Intel Xeon).", "r²SCAN+rVV10 single point of a slab in our DFT code, 3 runs (50 to 122 atoms): 46 to 323 s each on 16 vCPUs (Intel Xeon)."]}